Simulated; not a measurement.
{"formula": "SrAu2SnGe", "space_group": "P4/nmm", "property": "band gap", "method": {"name": "HSE06, without phonons or spin–orbit coupling", "program": "dft", "known_error": "In our tests HSE06 closed several narrow gaps, of up to 0.3 eV, and an optical one of 0.75 eV. A zero can also be false where the real crystal has a lower symmetry."}, "values": {"band_gap_eV": 0.0, "band_gap_with_spin_orbit_eV": null}, "structure": {"origin_choice": 2, "cell": {"a": 4.569, "c": 11.101}, "sites": [["Sr", "2c", 0.25, 0.25, 0.2305], ["Au", "2a", 0.75, 0.25, 0], ["Au", "2c", 0.25, 0.25, 0.6528], ["Sn", "2b", 0.75, 0.25, 0.5], ["Ge", "2c", 0.25, 0.25, 0.8793]], "relaxed_in": "r²SCAN", "starting_structure": "a calculated one from the Open Quantum Materials Database"}, "ground_state": {"method": "r²SCAN", "program": "dft", "energy_above_hull_meV_per_atom": 0, "band_gap_eV": 0.0, "band_gap_with_spin_orbit_eV": 0.0, "magnetic_order": "none"}, "notes_on_the_results": {"notes": ["HSE06 with spin–orbit coupling wasn't run, since so plain a metal would have no gap with it either."]}, "run_times": {"this_property": ["HSE06 single point with band energies (10 atoms, 72 k-points, bands at 7 k-points): 28 s on 16 vCPUs (AMD EPYC)."]}}